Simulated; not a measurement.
{"formula": "Fe6CoGe", "space_group": "P4/mmm", "property": "plasma frequency and Fermi velocity", "method": {"name": "r²SCAN", "program": "The DFT code and BoltzTraP2 26.3.1", "known_error": "In our tests on 28 metals, its plasma frequencies missed the measured ones by 13% in the median and were mostly too high, most of all in the magnets Fe and FeSn, at 1.7 and 2.6 times the measured."}, "notes": ["BoltzTraP2 interpolated the bands from 205 irreducible k-points. The sums over the Fermi surface are at 300 K, without spin–orbit coupling. The plasma frequency is Drude's, unscreened. All electrons are taken to have one mean free path λ, which isn't calculated. Correlations that make electrons heavier are left out.", "These are the figures of the magnetic order that is given, and can change much with that order.", "The remaining notes are on the crystal's structure and ground state.", "r²SCAN puts the magnetic metals Cr, Fe and Co too low in energy beside many of their compounds, so one that has been made can seem unstable, most of all where that element is among its competing phases.", "r²SCAN can give a metal moments that are too large, or that the real one lacks, and can choose the wrong order."], "structure": {"cell": {"a": 4.065, "c": 5.759}, "sites": [["Fe", "1a", 0, 0, 0], ["Fe", "1d", 0.5, 0.5, 0.5], ["Fe", "4i", 0, 0.5, 0.2599], ["Co", "1b", 0, 0, 0.5], ["Ge", "1c", 0.5, 0.5, 0]], "relaxed_in": "r²SCAN", "starting_structure": "a calculated one from the Open Quantum Materials Database"}, "values": {"plasma_frequency_eV": 5.25, "rms_fermi_velocity_1e5_m_per_s": 4.69, "resistivity_times_mean_free_path_1e-16_ohm_m2": 11.1, "lowest_plasma_frequency_eV": 5.15, "highest_plasma_frequency_eV": 5.42, "resistivity_times_mean_free_path_along_best_axis_1e-16_ohm_m2": 11.0, "resistivity_times_mean_free_path_along_worst_axis_1e-16_ohm_m2": 11.1, "spin_polarisation_of_current_percent": 76}, "ground_state": {"method": "r²SCAN", "program": "dft", "energy_above_hull_meV_per_atom": 31, "magnetic_order": "ferromagnetic"}, "notes_on_the_results": {"notes": ["The plasma frequency is 5.15 eV in the ab plane and 5.42 along c, with a root mean square of 5.25.", "The resistivity times λ is 11.1 × 10⁻¹⁶ Ω m² in the ab plane and 11.0 along c, with a harmonic mean of 11.1.", "The mean plasma frequency is 4.92 eV for the majority spin and 1.82 eV for the minority spin, which add in squares. In these sums the two spins have 0.16 and 0.41 states per eV and atom, with root-mean-square velocities of 8.27 and 1.92 × 10⁵ m/s. With one relaxation time, the current's spin polarisation is 76%, in favour of the majority spin."]}, "run_times": {"this_property": ["r²SCAN single point with band energies, 3 runs (8 atoms, 864 k-points, spin-polarised): from 12 s (bands at 90 k-points) to 14 s (bands at 320 k-points) on 16 vCPUs (AMD EPYC), summing to 40 s.", "BoltzTraP2, band interpolation and Boltzmann transport, 2 runs (8 atoms, 14 bands): 22 s (90 irreducible k-points) and 22 s (205 irreducible k-points) on 4 vCPUs (AMD EPYC).", "Together these used 14 vCPU-minutes."]}}